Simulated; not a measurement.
{"reaction": "[Pd(OH)₃(H₂O)₃]⁺ + 2 H⁺ + 2 e⁻ ⇌ [Pd(OH)(H₂O)₃]⁺ + 2 H₂O", "what": "Reduction of Pd(IV) with only water's ligands, at a net charge of +1, to Pd(II), with a proton for each electron", "about": "An equilibrium in water at 25 °C and infinite dilution, of the sort that decides what wet etches, cleans and polishes dissolve and keep in solution. A complex here has one central atom, and is given in its lowest form found, with whatever number of bound waters that has. Ions and ligands are crossed to fill series, so many of these species would really precipitate, polymerise or react further, or form too slowly to be seen, and none of that is considered.", "series": ["Reduction of M(IV) with only water's ligands, at a net charge of +1, to M(II), with a proton for each electron", "Reduction of Pd(IV) with only water's ligands, at a net charge of q, to Pd(II), with a proton for each electron"], "method": {"solvent": "There are two models of the water, both inside a continuum. The fuller one gives each solute 12 explicit outer waters, beyond any that are bound to its centre. The other has no outer waters. The continuum has no hydrogen bonds, and hydrates small or highly charged ions too weakly, so without outer waters a reaction that neutralises charge is often too favourable by many powers of ten.", "structures": "The learned potential OrbMol-v2, with a cheap continuum and corrections from DFT, searched the number of bound waters, the donors, the protons' places, the shape and the conformation. The lowest forms were then relaxed in B3LYP-D4 by PySCF, in C-PCM water with SMD's radii, with def2-SVP on H to F, def2-TZVP on heavier atoms (less the main groups' f functions), and diffuse functions on N, chalcogens and halogens. They were ranked by their free energy in ωB97M-V, the main method, less 8 kJ/mol for each bound water, which is our estimate of its gain from outer waters. The lowest was given outer waters, as were any close second and any likely form with one or two more bound waters, which may last only among outer ones. The lowest of those was then taken, by that method and the potential's vibrations, or by DFT's own where those were in doubt. It's used in every method. The model with no outer waters uses the form from which that cluster was begun, which needn't be its own lowest. Except under its clusters, a species is described below as it is with no outer waters.", "outer_waters": "The learned potential searched about 250 arrangements of the outer waters on that form, and B3LYP-D4 relaxed the whole of the likeliest cluster in which the solute keeps its protons and ligands. Its vibrations are from one-sided differences of DFT's forces, less the potential's estimate of their anharmonic error. A solute X has the chemical potential of X(H₂O)₁₂, less that of (H₂O)₁₂ at a twelfth of the liquid's concentration. One minimum so stands for the liquid's many arrangements. Bound waters may come off as it relaxes, which leaves more than 12 outer ones, and those further ones are subtracted at water's own chemical potential. The solute's conformation isn't searched again among the waters, so it may keep an inner hydrogen bond that they would really open. A free ligand, or an ion with only water's ligands, usually has the mean of two or three independent searches. Any CCSD(T) value with outer waters is ωB97M-V's, plus what CCSD(T) changes in the reaction without them, in which each proton is for this counted as H₃O⁺ less H₂O. There is none if a species has another form among the waters.", "free_energies": "All methods share the terms for nuclear motion: a rigid rotor with B3LYP-D4's unscaled harmonic vibrations, from differences of its forces, with Grimme's free-rotor entropy for modes under about 100 cm⁻¹. Small imaginary wavenumbers, which waters' nearly free turns often give, count as real. The terms include the spin's multiplicity and the symmetry number, which for a complex and its clusters is that of its donors on the nearest ideal polyhedron, halved if it's chiral and its ligand isn't. A linear complex has the whole molecule's, if that is larger. Other forms, conformers and orbital degeneracy aren't counted. Solutes are at 1 mol/L, and water is the pure liquid.", "energies": "Final energies are single points by PySCF, in the def2-TZVPD basis with density fitting, in SMD's continuum of water at 25 °C, with SMD18's radii for Br and I and at least 2 Å for each metal. Elements past Kr have def2's scalar-relativistic core potentials, and there is no other relativity, no spin–orbit coupling and no counterpoise correction. The second continuum is C-PCM, with 1.2 times the van der Waals radii (1.32 Å for H, and at least 2.4 Å for metals) and no surface tensions. The values in a vacuum are on the same structures. There most ions with two or more negative charges don't bind their last electrons, which only the basis holds in. CCSD(T) is a composite estimate of its basis limit in a vacuum, with ωB97M-V's solvation energy added: Hartree–Fock in quadruple zeta, MP2's correlation extrapolated from triple and quadruple zeta (both by PySCF), and Psi4's DLPNO-CCSD(T) less its local MP2 in triple zeta, with its normal cut-offs, but for a tight one on pairs and looser ones on triples. The bases are jun-cc-pV(n+d)Z for H, B to F and Al to Cl, cc-pwCVnZ for the d block, and aug-cc-pwCVnZ less its highest diffuse shell for the heavier p block, with core potentials from Cu on. The d block's outer cores and the heavier p block's d shells are correlated, and other cores are frozen. On 14 small reactions of ours, the local approximation was 0.014 eV (0.6% of their mean size) from canonical CCSD(T) on average, and at most 0.04 eV (3%), and bound every complex a little too weakly.", "water": "With outer waters, a water molecule's chemical potential is the step from (H₂O)₁₂ to (H₂O)₁₃, by the means of about 16 searches of each. Without them, it's that of one molecule in the continuum, at 55.34 mol/L.", "electrons": "The electron is at the standard hydrogen electrode, with H₂ gas at 1 bar calculated in the same method.", "properties": "Charges, spins and Wiberg's bond orders are of ωB97M-V's orbitals in SMD, in intrinsic atomic orbitals that are built on the free atoms' Hartree–Fock orbitals. The frontier levels are that calculation's too, where the lowest empty one is often a diffuse state, and the dipole is about the centre of mass.", "tests": "Of 464 species that were searched again with twice the starts, 13 came out over 14 kJ/mol lower with outer waters, which is 2.5 powers of ten in a constant, and 13 as much higher. The largest fall was 25 kJ/mol. Of 925 searches of outer waters on ions that had several, 1 ended over 25 kJ/mol above their middle one, or the lower of two. Such a stray is left out, but wouldn't be noticed in a complex with a ligand, which nearly always has only one. In 189 reactions with no outer waters, ωB97M-V/def2-QZVPPD was 2.9 kJ/mol from the main method on average (4.2% of their free energies' mean size). In 189 reactions with no outer waters, ωB97M-V by Psi4 was 0.9 kJ/mol from the main method on average (1.3% of their free energies' mean size).", "runs": "The runs below include those on rival forms, whose warnings needn't apply to the forms that are used."}, "results": [{"model": "with 12 outer waters", "equation": "[Pd(OH)₃(H₂O)₃]⁺ + 2 H⁺ + 2 e⁻ ⇌ [Pd(OH)(H₂O)₃]⁺ + 2 H₂O", "known_error": "Against 76 potentials that were measured, or follow from measured constants, ωB97M-V's values with 12 outer waters were 0.20 V off on average (34% of their mean size), with a mean error of +0.12. The other methods' average misses were: PBE0-D3(BJ) 0.19, r²SCAN-D4 0.31, CCSD(T) 0.08 (on 12). Between like-charged cases that differ only in the ion or the ligand, the 104 changes were off by 35% of their measured mean size, and 96% of the 83 of 0.2 V or more had the right sign. Within one oxidation state, the 46 changes were off by 14% of their measured mean size, and 100% of the 35 of 0.2 V or more had the right sign. The check of ωB97M-V, whose marks were 0.3 V, 50% and 85%, was passed. For the 6 with this case's charges, the mean error was +0.16, with a standard deviation of 0.28. For the 47 with only water's ligands, the mean error was +0.14, with a standard deviation of 0.27. Too few have this ion to give an error for those.", "scatter": "Independent searches of one solute's outer waters scatter by about 6 kJ/mol, which here is a standard deviation of about 0.02 in the value.", "standard potential against the hydrogen electrode, in V": {"ωB97M-V": 1.62, "PBE0-D3(BJ)": 1.56, "r²SCAN-D4": 1.1, "CCSD(T)": 1.52}, "agreement": "The 4 methods agree in sign, and span 0.52, or 32% of ωB97M-V's value. They share the structures and the model of the water, whose errors aren't in that spread."}, {"model": "with no outer waters", "equation": "[Pd(OH)₃(H₂O)₃]⁺ + 2 H⁺ + 2 e⁻ ⇌ [Pd(OH)(H₂O)₃]⁺ + 2 H₂O", "known_error": "Against 76 potentials that were measured, or follow from measured constants, ωB97M-V's values with no outer waters were 0.47 V off on average (83% of their mean size), with a mean error of +0.43. The other methods' average misses were: PBE0-D3(BJ) 0.36, r²SCAN-D4 0.27, LC-ωPBE-D3(BJ) 0.44, CCSD(T) 0.29 (on 12). Between like-charged cases that differ only in the ion or the ligand, the 104 changes were off by 29% of their measured mean size, and 99% of the 83 of 0.2 V or more had the right sign. Within one oxidation state, the 46 changes were off by 18% of their measured mean size, and 100% of the 35 of 0.2 V or more had the right sign. The check of ωB97M-V, whose marks were 0.3 V, 50% and 85%, was missed. For the 6 with this case's charges, the mean error was +0.26, with a standard deviation of 0.21. For the 47 with only water's ligands, the mean error was +0.43, with a standard deviation of 0.37. Too few have this ion to give an error for those.", "standard potential against the hydrogen electrode, in V": {"ωB97M-V": 1.71, "PBE0-D3(BJ)": 1.6, "r²SCAN-D4": 1.15, "LC-ωPBE-D3(BJ)": 1.77, "CCSD(T)": 1.61}, "agreement": "The 5 methods agree in sign, and span 0.62, or 36% of ωB97M-V's value. They share the structures and the model of the water, whose errors aren't in that spread.", "in_another_continuum": {"ωB97M-V in C-PCM": 1.69}}], "change_per_unit_of_pH_V": -0.059, "free_energy's_parts_kJ_per_mol, with H₂ as the reductant": {"ωB97M-V energy in a vacuum": -254.3, "ωB97M-V SMD solvation": -66.4, "B3LYP-D4 nuclear motion, with spin and symmetry": -9.6, "total with no outer waters": -330.3, "ωB97M-V change to the model with outer waters": 16.9, "total with 12 outer waters": -313.4}, "species": [{"species": "[Pd(OH)₃(H₂O)₃]⁺", "spin": "singlet", "spins_tried": ["singlet"], "coordination_number": 6, "shape": "octahedral", "opposite_each_other": ["H₂O and OH", "H₂O and OH", "H₂O and OH"], "bonds_to_the_centre": [{"donor": "OH", "B3LYP-D4_lengths_Å": [1.927, 1.927, 1.927], "ωB97M-V_bond_orders": [0.63, 0.62, 0.63]}, {"donor": "H₂O", "B3LYP-D4_lengths_Å": [2.112, 2.114, 2.116], "ωB97M-V_bond_orders": [0.22, 0.22, 0.22]}], "ωB97M-V_charges_e": {"Pd": 1.65, "OH, on average": -0.4, "H₂O, on average": 0.18}, "most_positive_proton": {"on": "O", "ωB97M-V_charge_e": 0.448, "B3LYP-D4_bond_length_Å": 0.975}, "ωB97M-V_levels_eV": {"highest filled": -11.13, "lowest empty": -1.336}, "ωB97M-V_dipole_D": 5.51, "ωB97M-V_SMD_solvation_energy_kJ_per_mol": -342.1, "CCSD_T1_diagnostic": 0.019, "B3LYP-D4_zero_point_energy_kJ_per_mol": 308.8, "symmetry_number": 3, "searched": {"relaxations by the learned potential": 264, "constitutions ranked by DFT": 5, "forms that DFT began to relax": 5}, "B3LYP-D4_harmonic_wavenumbers_cm⁻¹": "100 122 147 158 160 169 188 200 206 226 230 236 254 259 301 382 384 391 596 599 601 657 661 666 770 783 783 1014 1017 1042 1590 1593 1597 3691 3693 3695 3719 3721 3722 3764 3765 3768", "B3LYP-D4_atoms_Å": "Pd 0.000 0.000 0.000; O 1.635 1.016 0.095; O -1.791 -1.120 -0.010; O 1.027 -1.792 0.452; O -0.207 0.313 2.082; O -1.009 1.597 -0.386; O 0.278 -0.326 -1.879; H 1.947 -1.590 0.705; H -2.571 -0.534 0.019; H -0.343 2.306 -0.446; H -0.180 0.404 -2.334; H -0.564 1.205 2.250; H 1.965 1.052 -0.821; H -1.870 -1.614 -0.847; H -0.849 -0.303 2.481; H 1.095 -2.369 -0.331", "its_clusters_with_outer_waters": [{"hydrogen_bonds_given_to_the_outer_waters": 8, "hydrogen_bonds_taken_from_them": 6, "ωB97M-V_charge_on_them_e": 0.36, "B3LYP-D4_bonds_to_the_centre_Å": {"OH": [1.949, 1.956, 1.963], "H₂O": [2.064, 2.064, 2.099]}, "ωB97M-V_chemical_potential_less_that_with_no_outer_waters_kJ_per_mol": -31.1}, {"hydrogen_bonds_given_to_the_outer_waters": 7, "hydrogen_bonds_taken_from_them": 4, "ωB97M-V_charge_on_them_e": 0.34, "B3LYP-D4_bonds_to_the_centre_Å": {"OH": [1.942, 1.95, 1.956], "H₂O": [2.033, 2.066, 2.093]}, "ωB97M-V_chemical_potential_less_that_with_no_outer_waters_kJ_per_mol": -38.0}, {"hydrogen_bonds_given_to_the_outer_waters": 8, "hydrogen_bonds_taken_from_them": 5, "ωB97M-V_charge_on_them_e": 0.36, "B3LYP-D4_bonds_to_the_centre_Å": {"OH": [1.945, 1.964, 1.968], "H₂O": [2.042, 2.071, 2.093]}, "ωB97M-V_chemical_potential_less_that_with_no_outer_waters_kJ_per_mol": -36.1}], "the_first_cluster's_B3LYP-D4_atoms_Å": "Pd 0.000 0.000 0.000; O 1.528 1.208 0.056; O -1.656 -1.289 0.048; O 1.302 -1.593 0.167; O -0.216 0.285 2.033; O -1.172 1.527 -0.348; O 0.190 -0.256 -1.937; H 1.930 -1.560 0.943; H -2.502 -0.756 0.017; H -0.913 2.213 0.311; H -0.341 0.453 -2.341; H -1.204 0.334 2.293; H 2.090 0.977 -0.716; H -1.623 -1.876 -0.771; H 0.156 -0.472 2.574; H 0.883 -2.510 0.149; O -3.570 0.536 0.130; H -4.279 0.684 -0.514; H -2.794 1.101 -0.140; O 3.003 -1.508 2.217; H 3.849 -1.973 2.132; H 3.202 -0.533 2.288; O -1.375 -3.104 2.174; H -0.623 -2.725 2.683; H -1.543 -2.432 1.478; O 0.664 -1.760 3.493; H 1.607 -1.814 3.206; H 0.672 -1.610 4.451; O -1.089 -2.742 -2.056; H -0.505 -1.981 -2.271; H -0.540 -3.336 -1.500; O 2.163 -5.925 0.392; H 1.946 -6.766 -0.039; H 2.314 -6.160 1.321; O -2.696 0.449 2.778; H -3.214 0.500 1.948; H -2.953 -0.412 3.193; O 3.065 1.153 2.258; H 2.496 1.210 1.442; H 3.880 1.628 2.037; O -3.244 -2.003 3.893; H -2.652 -2.525 3.298; H -4.138 -2.335 3.721; O 0.252 -3.994 0.051; H 0.910 -4.717 0.199; H -0.338 -3.974 0.836; O -0.318 3.184 1.773; H -0.070 2.345 2.202; H -1.046 3.529 2.314; O 2.831 0.269 -2.314; H 1.876 0.022 -2.376; H 2.958 0.957 -2.984"}, {"species": "[Pd(OH)(H₂O)₃]⁺", "spin": "singlet", "spins_tried": ["singlet"], "coordination_number": 4, "shape": "square planar", "opposite_each_other": ["H₂O and H₂O", "H₂O and OH"], "bonds_to_the_centre": [{"donor": "OH", "B3LYP-D4_lengths_Å": [1.95], "ωB97M-V_bond_orders": [0.58]}, {"donor": "H₂O", "B3LYP-D4_lengths_Å": [2.063, 2.066, 2.107], "ωB97M-V_bond_orders": [0.29, 0.29, 0.23]}], "ωB97M-V_charges_e": {"Pd": 1.02, "OH": -0.56, "H₂O, on average": 0.18}, "most_positive_proton": {"on": "O", "ωB97M-V_charge_e": 0.45, "B3LYP-D4_bond_length_Å": 0.975}, "ωB97M-V_levels_eV": {"highest filled": -9.91, "lowest empty": -0.256}, "ωB97M-V_dipole_D": 6.97, "ωB97M-V_SMD_solvation_energy_kJ_per_mol": -346.9, "CCSD_T1_diagnostic": 0.0205, "B3LYP-D4_zero_point_energy_kJ_per_mol": 235.4, "symmetry_number": 2, "searched": {"relaxations by the learned potential": 264, "constitutions ranked by DFT": 4, "forms that DFT began to relax": 5}, "B3LYP-D4_harmonic_wavenumbers_cm⁻¹": "65i 102 112 136 151 165 185 206 305 379 398 440 558 589 603 634 725 748 796 1058 1576 1587 1599 3702 3705 3720 3771 3775 3776 3789", "B3LYP-D4_atoms_Å": "Pd 0.000 0.000 0.000; O -0.782 1.527 0.927; O 0.939 -1.551 -1.073; O -1.796 -1.010 -0.093; O 1.812 0.987 0.099; H -1.510 1.207 1.484; H 1.459 -2.142 -0.499; H 0.305 -2.130 -1.531; H -2.555 -0.483 0.217; H -1.795 -1.816 0.455; H 1.697 1.876 0.483; H 2.216 1.125 -0.777", "its_clusters_with_outer_waters": [{"hydrogen_bonds_given_to_the_outer_waters": 7, "hydrogen_bonds_taken_from_them": 2, "ωB97M-V_charge_on_them_e": 0.39, "B3LYP-D4_bonds_to_the_centre_Å": {"OH": [1.994], "H₂O": [2.049, 2.069, 2.07]}, "ωB97M-V_chemical_potential_less_that_with_no_outer_waters_kJ_per_mol": -37.4}, {"hydrogen_bonds_given_to_the_outer_waters": 7, "hydrogen_bonds_taken_from_them": 5, "ωB97M-V_charge_on_them_e": 0.3, "B3LYP-D4_bonds_to_the_centre_Å": {"OH": [1.995], "H₂O": [2.044, 2.068, 2.075]}, "ωB97M-V_chemical_potential_less_that_with_no_outer_waters_kJ_per_mol": -35.9}, {"hydrogen_bonds_given_to_the_outer_waters": 7, "hydrogen_bonds_taken_from_them": 4, "ωB97M-V_charge_on_them_e": 0.31, "B3LYP-D4_bonds_to_the_centre_Å": {"OH": [1.988], "H₂O": [2.032, 2.058, 2.085]}, "ωB97M-V_chemical_potential_less_that_with_no_outer_waters_kJ_per_mol": -35.3}], "the_first_cluster's_B3LYP-D4_atoms_Å": "Pd 0.000 0.000 0.000; O -1.671 0.678 -0.850; O 1.823 -0.691 0.696; O -0.956 -1.636 0.780; O 1.035 1.548 -0.901; H -2.445 0.287 -0.406; H 1.745 -1.339 1.457; H 2.170 -1.212 -0.081; H -1.945 -1.591 0.590; H -0.604 -2.400 0.243; H 0.400 2.300 -1.070; H 1.256 1.178 -1.799; O 1.366 0.136 -3.174; H 0.441 -0.181 -3.304; H 1.667 0.461 -4.036; O 4.525 -3.464 -2.033; H 5.357 -2.979 -1.921; H 4.469 -4.067 -1.248; O 2.313 -1.969 -1.589; H 3.148 -2.449 -1.827; H 2.140 -1.284 -2.271; O -3.489 -1.324 0.184; H -4.203 -1.662 0.774; H -3.690 -1.642 -0.728; O 0.246 -3.480 -0.752; H -0.222 -3.943 -1.463; H 0.973 -2.955 -1.182; O 4.250 -5.084 0.150; H 3.335 -5.009 0.514; H 4.362 -6.024 -0.060; O -1.043 3.211 -1.212; H -1.219 3.481 -2.126; H -1.491 2.324 -1.102; O -1.244 -0.929 -2.977; H -1.440 -0.303 -2.222; H -0.842 -1.700 -2.544; O 1.725 -2.445 2.692; H 0.882 -2.387 3.168; H 1.697 -3.318 2.228; O 1.710 -4.727 1.167; H 1.284 -5.521 1.527; H 1.116 -4.403 0.444; O -5.434 -2.215 1.926; H -5.544 -3.179 1.929; H -6.318 -1.871 1.718; O -3.835 -1.992 -2.478; H -3.837 -2.939 -2.683; H -2.965 -1.665 -2.800"}], "run_times": ["a search by a learned potential (OrbMol-v2, with a cheap continuum), with single points by B3LYP-D4 in C-PCM water in PySCF, 3 runs (3 to 16 atoms): 18 to 148 s each on 8 vCPUs (AMD EPYC, Intel Xeon).", "relaxation of the likeliest forms by B3LYP-D4 in C-PCM water, in PySCF, 3 runs (12 to 16 atoms): 101 to 353 s each on 8 vCPUs (AMD EPYC).", "a search by a learned potential (OrbMol-v2, with a cheap continuum), with single points and forces by B3LYP-D4 in C-PCM water in PySCF, 2 runs (12 to 16 atoms): 116 to 186 s each on 8 vCPUs (AMD EPYC).", "relaxation of the likeliest forms by B3LYP-D4 in C-PCM water, in PySCF, 2 runs (3 to 12 atoms): 17 to 333 s each on 4 vCPUs (AMD EPYC).", "vibrations by B3LYP-D4 in C-PCM water, in PySCF, 4 runs (2 to 12 atoms): 5 to 251 s each on 4 vCPUs (AMD EPYC).", "def2-TZVPD single points in PySCF, in four functionals in SMD water, and in ωB97M-V also in C-PCM and a vacuum, 10 runs (2 to 16 atoms): 5 to 401 s each on 4 vCPUs (AMD EPYC, Intel Xeon).", "vibrations by B3LYP-D4 in C-PCM water, in PySCF, 2 runs (16 atoms): 191 to 276 s each on 16 vCPUs (AMD EPYC).", "a search of outer waters by a learned potential (OrbMol-v2, with a cheap continuum), 6 runs (48 to 52 atoms): 522 to 1,127 s each on 32 vCPUs (AMD EPYC, Intel Xeon).", "relaxation with outer waters by B3LYP-D4 in C-PCM water, in PySCF, 6 runs (48 to 52 atoms): 407 to 749 s each on 16 vCPUs (AMD EPYC, Intel Xeon).", "vibrations with outer waters by B3LYP-D4 in C-PCM water, in PySCF, 12 runs (48 to 52 atoms): 1,004 to 1,941 s each on 32 vCPUs (AMD EPYC, Intel Xeon).", "def2-TZVPD single points in PySCF, in three functionals in SMD water, 6 runs (48 to 52 atoms): 835 to 1,534 s each on 16 vCPUs (AMD EPYC, Intel Xeon).", "relaxation by B3LYP-D4 in C-PCM water, in PySCF (2 atoms): 17 s on 4 vCPUs (AMD EPYC)."]}